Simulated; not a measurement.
{"formula": "Pb3Zr2TiO9", "space_group": "Cm", "property": "orbital make-up of the electronic states", "method": {"name": "r²SCAN, with Löwdin's projections of the states", "program": "our DFT code", "known_error": "In our tests on 61 crystals, our DFT code and VASP agreed within 0.05 eV on a centre and 1 point on a share nine times in ten, but another choice of orbitals often changes a share by 10 to 60% of itself, and typically moves a centre by 0.1 eV, or by 0.3 for an early metal's d and 0.7 for a metal's p."}, "notes": ["Our DFT code projects the states on free atoms' orbitals, made orthogonal by Löwdin's method, and our own script averages over energy, so counts and shares are approximate.", "A shell's centre is the mean energy of the middle 80% of its filled states, over all its element's atoms, and its marks are the means around their 10% and 90% points. Its count includes its share of the bonds, so a formally empty shell has one too.", "What a shell has below the lowest energy that is counted, as in the 2s bands of N, O and F, is left out, so its count can be short.", "Energies are from the valence-band top, and states are counted down to −12 eV, or −17 for Pb 6s. A shell may have gaps between its marks, so its centre is a mean and needn't be a level. Weight in a distant band can pull a mark far out, and the centre too.", "The shares of the highest filled and the lowest empty state are means over any states that are degenerate with them. Those within 0.3 eV can differ, since a flatter band nearby can outweigh that state.", "The rest of the states lies in shells that aren't named, such as most elements' outer s, or in no orbital, as between the atoms. Most metals' empty p shells aren't projected on, so their neighbours' counts and shares take in part of that weight.", "These states are calculated without spin–orbit coupling, which would split Pb 6p.", "The remaining notes are on the crystal's structure and ground state.", "In a wide-gap oxide of Ti, V, Nb, Ta, Mo or W, the gap in r²SCAN is typically 0 to 15% below the measured edge of absorption, by our tests.", "With spin–orbit coupling a gap in r²SCAN is usually too narrow, so it needn't be nearer the real one than the gap without."], "values": {"filled_shells": {"Pb 6s": {"electrons_per_atom": 1.8, "centre_eV": -5.5, "lower_mark_eV": -7.2, "upper_mark_eV": -0.8}, "Pb 6p": {"electrons_per_atom": 0.9, "centre_eV": -2.95, "lower_mark_eV": -4.3, "upper_mark_eV": -1.0}, "Zr 4d": {"electrons_per_atom": 1.8, "centre_eV": -3.3, "lower_mark_eV": -5.4, "upper_mark_eV": -1.6}, "Ti 3d": {"electrons_per_atom": 2.0, "centre_eV": -3.12, "lower_mark_eV": -4.8, "upper_mark_eV": -1.5}, "O 2p": {"electrons_per_atom": 4.9, "centre_eV": -2.27, "lower_mark_eV": -4.3, "upper_mark_eV": -0.8}}, "shares_within_0.3_eV_of_the_valence_band_top_percent": {"O 2p": 70, "Pb 6s": 22, "Pb 6p": 5, "Ti 3d": 1, "Zr 4d": 1, "the rest": 2}, "shares_within_0.3_eV_of_the_conduction_band_bottom_percent": {"Ti 3d": 69, "Pb 6p": 12, "O 2p": 10, "Zr 4d": 4, "the rest": 5}, "shares_of_the_highest_filled_state_percent": {"O 2p": 70, "Pb 6s": 23, "Pb 6p": 5, "Ti 3d": 1, "the rest": 2}, "shares_of_the_lowest_empty_state_percent": {"Ti 3d": 40, "Pb 6p": 37, "O 2p": 9, "Zr 4d": 3, "the rest": 12}}, "structure": {"cell": {"a": 5.96, "b": 5.84, "c": 12.179, "beta": 90.65}, "sites": [["Pb", "2a", 0, 0, 0], ["Pb", "2a", 0.0036, 0, 0.3425], ["Pb", "2a", 0.0024, 0, 0.6864], ["Zr", "2a", 0.4472, 0, 0.1843], ["Zr", "2a", 0.4486, 0, 0.5276], ["Ti", "2a", 0.4715, 0, 0.8564], ["O", "2a", 0.3997, 0, 0.0159], ["O", "2a", 0.403, 0, 0.7053], ["O", "2a", 0.4046, 0, 0.3602], ["O", "4b", 0.1586, 0.2517, 0.8633], ["O", "4b", 0.1656, 0.2363, 0.1965], ["O", "4b", 0.1679, 0.2369, 0.5393]], "relaxed_in": "r²SCAN", "starting_structure": "a calculated one from the Materials Project"}, "ground_state": {"method": "r²SCAN", "program": "our DFT code", "energy_above_hull_meV_per_atom": 32, "magnetic_order": "none"}, "run_times": {"this_property": ["Our DFT code, r²SCAN single point with density of states (15 atoms, 108 k-points, 845-point k-mesh for the density of states): 47 s on 16 vCPUs (AMD EPYC)."]}}